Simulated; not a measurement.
{"formula": "Cu2CdSiTe4", "space_group": "I-42m", "property": "point defect", "of": {"defect": "Ni on Cu's site"}, "method": {"name": "r²SCAN+rVV10 supercell at one k-point, searched from several starting structures in PBEsol, corrected for its size, and set against HSE06's band edges", "program": "VASP 6.6.1, with our DFT code for the band edges and the permittivity, and pydefect 0.10.1 for the correction", "known_error": "Twenty-nine levels of Ti to Cu, nearly all in tetrahedral semiconductors, were 0.2 eV from measured ones on average, but both in gaps of over 3.5 eV were 0.8 too high; formation energies were 0.5 eV off for Schottky and Frenkel pairs, nearly all in halides, and a like calculation of neutral oxygen vacancies was 0.8 eV off."}, "notes": ["Charges from +3 to −1 were calculated, in a supercell of 48 atoms whose images lie 11.3 Å apart. There, at one mean-value k-point, away from Γ, VASP relaxed 19 defect structures with PBEsol, and then, with r²SCAN+rVV10, the best at each charge that the defect held. A relaxation stops, often at its first step in the second functional, once it is predicted to gain under 4 meV more in the first or 8 meV in the second, and that gain is counted. One that runs out of steps may have up to 50 meV left. The size correction (after Kumagai and Oba) uses a static permittivity of 12.4 to 12.6 by axis.", "Where Ni has a partly filled d or f shell, its levels are less sure, since r²SCAN misplaces such a shell.", "The remaining notes are on the crystal's structure and ground state.", "r²SCAN+rVV10 puts Cu's and Ag's filled d levels too high, so such a compound's gap is typically 0.6 to 1.1 eV too narrow, and can close.", "With spin–orbit coupling a gap in r²SCAN+rVV10 is usually too narrow, so it needn't be nearer the real one than the gap without."], "caution": "Some of these results are doubtful; see the notes after them.", "values": {"host_band_gap_eV": 1.29, "stable_charges": [1, 0, -1], "transition_levels": [{"charges": "+1/0", "above_valence_band_eV": 0.37, "below_conduction_band_eV": 0.93}, {"charges": "0/-1", "above_valence_band_eV": 0.98, "below_conduction_band_eV": 0.31}], "formation_energy_with_fermi_level_at_valence_band_top_eV": {"+1": 1.08, "0": 1.44, "-1": 2.43}, "formation_energy_with_fermi_level_in_mid_gap_eV": 1.44, "growth_for_these_energies": {"favours_the_defect": "most", "chemical_potentials_from_elements_at_0_K_eV": {"Ni": -1.05, "Cu": -0.1}, "in_equilibrium_with": ["the phases into which the crystal would decompose, in its place", "solid CdTe from the Materials Project", "solid Si₂Te₃ from our own calculations", "solid Cu₃SiTe₄ from Alexandria", "solid NiSi₂ from the Materials Project"]}, "unpaired_electrons": {"+1": 2, "0": 1, "-1": 0}, "capture_of_a_carrier": {"charge_before": 1, "captures": "electron", "zero_phonon_line_eV": 0.93, "relaxation_energy_eV": 0.07, "mean_phonon_energy_meV": null, "huang_rhys_factor": null, "classical_barrier_to_nonradiative_capture_eV": null, "emission_peak_if_radiative_eV": 0.85, "emission_width_at_300_K_eV": 0.15}}, "structure": {"cell": {"a": 6.116, "c": 11.785}, "sites": [["Cu", "4d", 0, 0.5, 0.25], ["Cd", "2a", 0, 0, 0], ["Si", "2b", 0, 0, 0.5], ["Te", "8i", 0.2299, 0.2299, 0.3652]], "relaxed_in": "r²SCAN+rVV10", "starting_structure": "a calculated one from the Materials Project"}, "ground_state": {"method": "r²SCAN+rVV10", "program": "our DFT code", "energy_above_hull_meV_per_atom": 8, "magnetic_order": "none"}, "notes_on_the_results": {"notes": ["Aligned by the mean electrostatic potential, HSE06's valence-band top lies 0.43 eV below r²SCAN+rVV10's, and its conduction-band bottom 0.12 eV above r²SCAN+rVV10's, whose gap is 0.75 eV with the supercell's settings. These values leave out spin–orbit coupling, which narrows the ground state's gap by 0.17 eV. Unless it is said below, a deep level stays put while those edges move, so its depth changes by that edge's shift.", "At a charge of +1, with two unpaired electrons and 61% of the atoms' spin on one Ni, it has 4 Te at 2.53 to 2.55 Å, where Cu had 4 Te at 2.56 Å. At a charge of 0, with one unpaired electron and 78% of the atoms' spin on one Ni, it has 4 Te at 2.51 Å, where Cu had 4 Te at 2.56 Å. At a charge of −1, it has 4 Te at 2.45 Å, where Cu had 4 Te at 2.56 Å.", "These energies put the crystal 8 meV per atom above its competing phases of other formulas, which is within the functional's error, so it is taken as level with them, which narrows the chemical potentials' range or fixes them.", "At a charge of +1 the defect can capture an electron from the conduction-band bottom, which frees 0.93 eV. The atoms then move, by 1.9 amu^½ Å in mass-weighted distance, and give 0.07 eV to phonons, so the emission peaks at 0.85 eV. They relax too little within the cell for the phonons' energy to be told from noise, but by a classical estimate the band is 0.15 eV wide at half its height at 300 K. As it came, that energy is 22 meV, for a Huang–Rhys factor of 3.4, which is only for information. The two states' parabolas cross 2.5 eV up, which is the classical barrier to capture without light. Any error in HSE06's gap passes into these energies. This isn't the light of a transition within Ni's own d or f shells, which wasn't calculated. With so little relaxation the barrier can't be told from noise either. In our tests in GaN, this method's emission peaks were 0.15 to 0.9 eV too low.", "With the Fermi level at the valence-band top, the formation energy is 3.17 eV at a charge of +3. By these runs that charge is never stable, and in a larger cell the defect may not keep it.", "The level (+1/0) lies inside r²SCAN's own valence band, and would leave the gap if it moved with that edge to HSE06's. Only the nearest neighbours are listed, so longer bonds may be left out."]}, "run_times": {"this_property": ["Our DFT code, r²SCAN single point, 2 runs (8 atoms): 11 s (75 k-points) and 17 s (200 k-points) on 4 vCPUs (Intel Xeon).", "Our DFT code, r²SCAN single point with band energies, 3 runs (8 atoms, 5×5×5 k-mesh): from 7 s (bands at 4 k-points) to 17 s (bands at 70 k-points) on 4 vCPUs (AMD EPYC), summing to 32 s.", "Our DFT code, HSE06 single point with band energies (8 atoms, 75 k-points, bands at 3 k-points): 75 s on 16 vCPUs (Intel Xeon).", "Our DFT code, r²SCAN DFPT Γ-point phonons, permittivity and Born charges with their ground state (8 atoms, 200 k-points, further k-points of its own for the field's response): 4.3 min on 4 vCPUs (Intel Xeon 6975P-C).", "pydefect, finite-size charge corrections, 21 runs: 2 to 3 s each on 4 vCPUs, summing to 47 s.", "Its runs, timed or not, include those on the perfect crystal, and any on an element, but not those behind its hull of competing phases."]}}